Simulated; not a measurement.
{"formula": "La2Au3Si3", "space_group": "Pmmn", "property": "Mössbauer parameters", "of": {"nucleus": "197Au"}, "method": {"name": "r²SCAN", "program": "dft", "known_error": "Those of linear gold(I) were 11 to 38% too small, and those of square-planar gold(III) up to 1.9 mm/s off, most of all where the measured one is near zero."}, "notes": ["Spin–orbit coupling is left out, which can move the gradients at and beside Au. In our tests it moved some heavy elements' by next to nothing, and Bi's in Bi₂Se₃ by over half.", "The line was fitted to shifts from −1.47 to +2.45 mm/s, so one outside that range may be further off."], "values": {"sites": {"Au1": {"isomer_shift_mm_per_s": null, "quadrupole_splitting_mm_per_s": -1.49, "Vzz_1e21_V_per_m2": -13.5, "asymmetry": 0.48, "Vzz_axis": "along c"}, "Au2": {"isomer_shift_mm_per_s": null, "quadrupole_splitting_mm_per_s": 3.42, "Vzz_1e21_V_per_m2": 32.2, "asymmetry": 0.07, "Vzz_axis": "along b"}, "Au3": {"isomer_shift_mm_per_s": null, "quadrupole_splitting_mm_per_s": -1.55, "Vzz_1e21_V_per_m2": -14.7, "asymmetry": 0.02, "Vzz_axis": "along c"}}}, "structure": {"origin_choice": 2, "cell": {"a": 4.345, "b": 4.366, "c": 17.716}, "sites": [["La", "2a", 0.25, 0.25, 0.143], ["La", "2b", 0.25, 0.75, 0.6432], ["Au", "2a", 0.25, 0.25, 0.5031], ["Au", "2a", 0.25, 0.25, 0.7814], ["Au", "2b", 0.25, 0.75, -0.0001], ["Si", "2a", 0.25, 0.25, 0.9203], ["Si", "2b", 0.25, 0.75, 0.2867], ["Si", "2b", 0.25, 0.75, 0.4211]], "relaxed_in": "r²SCAN", "starting_structure": "a guess, made by putting other elements into another crystal's structure, and relaxing or resizing it with learned potentials"}, "ground_state": {"method": "r²SCAN", "program": "dft", "energy_above_hull_meV_per_atom": 2, "magnetic_order": "none"}, "notes_on_the_results": {"notes": ["The parameters are for atoms at rest. Velocities are for the γ ray of 77.3 keV. The splitting has the sign of eQVzz, for the ground level's tabulated quadrupole moment Q of +547 mb (Stone, IAEA, INDC(NDS)-0833, 2021). A site's number counts its element's sites in the structure's order.", "At Au1 the isomer shift comes out as +2.41 mm/s.", "At Au2 the isomer shift comes out as +4.47 mm/s.", "At Au3 the isomer shift comes out as +2.50 mm/s.", "By Löwdin's projections in the DFT code, Au1's d orbitals hold 9.57 electrons, and dxy + dx²−y² − (dxz + dyz)/2 − dz² is +0.04, with z along the axis of Vzz; Au2's d orbitals hold 9.52 electrons, and dxy + dx²−y² − (dxz + dyz)/2 − dz² is −0.07, with z along the axis of Vzz; Au3's d orbitals hold 9.56 electrons, and dxy + dx²−y² − (dxz + dyz)/2 − dz² is +0.04, with z along the axis of Vzz. These counts move charge from anions to cations, so they compare only between sites with like neighbours, and to about 0.03 electron. A positive imbalance makes Vzz more positive, but uneven p orbitals, which aren't counted, often outweigh it.", "The isomer shift is against a source in Pt, from the density at the nucleus by a straight line that is fitted to the measured shifts of 12 sites. It misses those by nearly a fifth of their range, so the shift isn't given as a value."]}, "run_times": {"this_property": ["r²SCAN single point with electric field gradients (16 atoms, 576 k-points): 1.7 min on 4 vCPUs (Intel Xeon).", "r²SCAN single point with electric field gradients on a coarser k-mesh as a check (16 atoms, 256 k-points): 1.7 min on 4 vCPUs (Intel Xeon).", "r²SCAN single point (16 atoms, 256 k-points): 18 s on 16 vCPUs (AMD EPYC).", "Together these used 18 vCPU-minutes."]}}